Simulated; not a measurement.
{"formula": "Zn2TeSe", "space_group": "Cm", "property": "pair of antisites", "of": {"defect": "Te and Zn on each other's sites", "charge": 0}, "method": {"name": "r²SCAN+rVV10 supercell, relaxed in a fixed cell", "program": "dft", "known_error": "It wasn't checked against measurement; in our tests larger cells changed it by up to 0.52 eV, and may change it by more where the two atoms aren't neighbours or leave their sites."}, "notes": ["Two nearby atoms of unlike elements, from among Te and Zn, were exchanged in a supercell of 64 atoms that repeats every 11.0 Å, and all atoms were relaxed in the fixed cell.", "Only the neutral defect was calculated, though in a crystal with a gap a charged one may cost less.", "An element's sites are numbered in the order in which the structure lists them.", "The values leave out spin–orbit coupling.", "The remaining notes are on the crystal's structure and ground state.", "The gap in r²SCAN+rVV10 is typically 20 to 30% too narrow, by our tests.", "With spin–orbit coupling a gap in r²SCAN+rVV10 is usually too narrow, so it needn't be nearer the real one than the gap without."], "structure": {"cell": {"a": 13.736, "b": 4.154, "c": 7.17, "beta": 100.22}, "sites": [["Zn", "2a", 0, 0, 0], ["Zn", "2a", 0.2363, 0, 0.7482], ["Zn", "2a", 0.4827, 0, 0.4668], ["Zn", "2a", 0.7463, 0, 0.2215], ["Te", "2a", 0.4301, 0, 0.8009], ["Te", "2a", 0.6761, 0, 0.54], ["Se", "2a", 0.1819, 0, 0.0543], ["Se", "2a", 0.9276, 0, 0.2906]], "relaxed_in": "r²SCAN+rVV10", "starting_structure": "a calculated one from the Alexandria database"}, "values": {"energy_to_exchange_two_nearby_atoms_eV": 4.72}, "ground_state": {"method": "r²SCAN+rVV10", "program": "dft", "energy_above_hull_meV_per_atom": 18, "magnetic_order": "none"}, "notes_on_the_results": {"notes": ["The cheapest pair that stays exchanged is Te2–Zn4 (2.63 Å), whose exchange takes 4.72 eV.", "The mean distance to the atoms that were nearest to each site goes from 2.61 to 2.60 Å with Zn on Te2's site (3 Zn and 1 Te, which end at 2.47 to 2.88 Å) and from 2.51 to 2.92 Å with Te on Zn4's site (1 Zn and 3 Se, which end at 2.58 to 3.53 Å). Those atoms are each site's nearest before the swap, and needn't be so afterwards. The distances that shorten by 0.4 Å or more, to under 3.6 Å, are 1 Te–Zn from 4.30 to 2.85 Å and 2 Te–Zn from 4.05 to 3.43 Å. One Te atom moves by 1.2 Å.", "The crystal's gap in r²SCAN+rVV10 is 1.59 eV, and the swap leaves 2.0 empty states in it, about 1.2 eV above the valence band.", "A learned potential (PET-OMat) gave DFT its first guesses, and found no other low minimum by pushing the atoms around this pair, leaving aside any in which it goes back. Also relaxed: Te1–Zn2 (2.62 Å), 0.39 eV higher; Te2–Zn3 (2.62 Å), 0.45 eV higher; Te1–Zn3 (2.62 Å), 0.54 eV higher; Te1–Zn1 (2.60 Å), 0.78 eV higher; Te2–Zn1 (4.67 Å), 1.03 eV higher; Te1–Zn4 (4.74 Å), 1.11 eV higher; Te2–Zn2 (6.48 Å), 1.29 eV higher. Te2–Zn2 (2.61 Å) doesn't count, since on relaxing one of the two atoms goes back to its own site. Further pairs were relaxed only with that potential, which puts Te1–Zn4 (4.83 Å), Te2–Zn1 (5.05 Å), Te2–Zn1 (4.89 Å) and Te1–Zn4 (4.92 Å) higher, though it can misrank them, but can't rule out Te2–Zn2 (6.24 Å) and another Te2–Zn2 (6.24 Å)."]}, "run_times": {"this_property": ["The learned potential PET-OMat, relaxations of a supercell with an antisite pair, 2 runs (64 atoms): 60 s (12 defect positions) and 71 s (3 defect positions) on 16 vCPUs.", "r²SCAN+rVV10 relaxation in a fixed cell, 11 runs (64 atoms, 4 k-points): from 27 s (5 steps) to 3.1 min (30 steps) on 16 vCPUs (AMD EPYC), summing to 11 min.", "r²SCAN+rVV10 single point, 20 runs (64 atoms): from 27 s to 50 s (both of those: 4 k-points, spin-polarised) on 16 vCPUs, summing to 13 min.", "r²SCAN+rVV10 single point, 2 runs (8 atoms): 11 s (32 k-points) and 21 s (96 k-points) on 4 vCPUs (AMD EPYC).", "Together these used 6.9 vCPU-hours.", "Its runs, timed or not, include those on the perfect crystal."]}}